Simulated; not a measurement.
{"formula": "Sr2MgPd4As3", "space_group": "P-4m2", "property": "optical response and colour of a metal", "method": {"name": "r²SCAN", "program": "dft", "known_error": "In our tests on 21 metals, its reflectance near 633 nm missed the measured one by 4 percentage points in the median, but by 19 to 28 in copper, TiN and AuAl₂, and in an earlier test by 38 in VN."}, "notes": ["The spectrum is that of independent particles, without local fields or spin–orbit coupling. The free electrons' damping isn't calculated, but taken as 0.1 eV. The transitions between bands are smeared by 0.1 eV, and their lifetimes, which would smooth peaks and dips, are left out.", "A reflectance is a flat surface's at normal incidence, and the colour is that of its mirror reflection in daylight. They and ε are means over polarisations. The film is free-standing and has that mean ε, and the sunlight is AM1.5G. The sphere is far smaller than the wavelength, and a value for a range is a mean over photon energy. The dip is the lowest clear local minimum from 390 to 750 nm, and its place is only rough.", "The lowest plasmon is taken as the first energy at which ε₁ rises through zero with an ε₂ under 2, or under 5 if that zero is sharp. The strongest peak of energy loss can lie far higher. Over 8 eV ε₁ often grazes zero, so the plasmon can be many eV wide, and another zero could have counted. Its energy hasn't been tested against measurement."], "values": {"unscreened_plasma_energy_of_free_electrons_eV": 3.73, "least_unscreened_plasma_energy_over_polarisations_eV": 3.15, "polarisation_of_plasmon_and_onset": "across c", "lowest_plasmon_eV": 13.14, "interband_onset_eV": null, "reflectance_percent": {"450 nm": 32, "550 nm": 51, "633 nm": 53, "650 nm": 53}, "permittivity_at_633_nm": {"ε1": -4.4, "ε2": 11}, "dip_in_reflectance": {"wavelength_nm": 420, "reflectance_percent": 29}, "interband_ε2": {"0.5 eV": 64, "0.75 eV": 32, "1 eV": 23, "1.25 eV": 15, "1.5 eV": 17, "2 eV": 9.9, "3 eV": 6.3, "5 eV": 5.3}, "plasmonic_quality_−ε1/ε2_at_633_nm": 0.41, "colour_CIELAB": {"L*": 76, "a*": -5, "b*": 20, "C*": 20}, "sunlight_absorbed_by_an_opaque_piece_percent": 46, "daylight_through_a_10_nm_film_percent": 47, "width_of_hyperbolic_range_eV": 0.0, "absorption_of_a_small_sphere_in_water_um2_per_um3": {"400 to 700 nm": 27, "700 to 1350 nm": 8.6}, "mean_interband_ε2_from_800_to_2500_nm": 26}, "structure": {"cell": {"a": 4.333, "c": 10.664}, "sites": [["Sr", "2g", 0, 0.5, 0.2617], ["Mg", "1a", 0, 0, 0], ["Pd", "1c", 0.5, 0.5, 0.5], ["Pd", "1d", 0, 0, 0.5], ["Pd", "2g", 0, 0.5, 0.863], ["As", "1b", 0.5, 0.5, 0], ["As", "2g", 0, 0.5, 0.6297]], "relaxed_in": "r²SCAN", "starting_structure": "a calculated one from the Alexandria database"}, "ground_state": {"method": "r²SCAN", "program": "dft", "energy_above_hull_meV_per_atom": 72, "magnetic_order": "none"}, "notes_on_the_results": {"notes": ["The free electrons' plasma energy is 3.73 eV (4.0 across c and 3.1 along c). The plasmon is given for light polarised across c, where the crystal conducts best. That polarisation's ε₁ first rises through zero at 1.42 eV, but with an ε₂ of 9.9 that is too damped to count as a plasmon. The lowest zero that is sharp, or has little loss, is the plasmon at 13.14 eV. By axis, the lowest plasmons are: none under 8 eV (a zero at 1.42 eV is too damped) across c and 2.74 eV (a zero at 0.34 eV is too damped) along c.", "Up to 8 eV, the mean ε₂ of the transitions between bands has a local peak of 8.4 at 3.6 eV. For light polarised across c, the ε₂ of the transitions between bands is already over 1 at 0.3 eV, the lowest energy that is looked at, so no onset is given. A clear window, in which it stays under 1 just above the plasmon, is looked for only where the plasmon lies under 5 eV.", "At 633 nm, by axis, ε is 0.63 + 11i across c and −14 + 11i along c. Depending on the polarisation, it reflects 42% across c and 75% along c, a contrast of 33 points.", "Between 0.5 and 5 eV, a small sphere of it in water absorbs with its most prominent peak at 2.50 eV, where its cross-section for each volume is 54 μm² per μm³ and ε is −3.5 + 2.3i for the polarisation that absorbs most. The sphere's plasmon needs ε₁ near −3.5 and a small ε₂.", "From 1.73 eV to 2.73 eV, ε₁ is negative for one polarisation and positive for another, and that is the widest of several such stretches. But to count as hyperbolic it has to be larger in size than ε₂ in both, and no such range is 0.05 eV wide. Within that stretch it comes nearest at 2.56 eV, where ε is 2.4 + 8.7i across c and −2.4 + 2.3i along c."]}, "run_times": {"this_property": ["r²SCAN single point with independent-particle optics (10 atoms, 294 k-points, 147-point k-mesh for the optics, 164 bands, k·p interpolation between the k-points): 1.9 min on 4 vCPUs (AMD EPYC)."]}}